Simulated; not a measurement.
{"formula": "HfSnSi2O7", "space_group": "C2", "property": "point defect", "of": {"defect": "F on O's site", "site": ["O", "4c", 0.1373, 0.1926, 0.2632]}, "method": {"name": "r²SCAN supercell at one k-point, searched from several starting structures in PBEsol, corrected for its size, and set against HSE06's band edges", "program": "VASP 6.6.1, with our DFT code for the band edges and the permittivity, and pydefect 0.10.1 for the correction"}, "notes": ["The remaining notes are on the crystal's structure and ground state.", "The gap in r²SCAN is typically 20 to 30% too narrow, by our tests."], "caution": "Some of these results are doubtful; see the notes after them.", "structure": {"cell": {"a": 7.013, "b": 8.667, "c": 4.661, "beta": 100.49}, "sites": [["Hf", "2a", 0, 0, 0], ["Sn", "2a", 0, 0.3931, 0], ["Si", "4c", 0.2111, 0.6812, 0.428], ["O", "2b", 0, 0.6268, 0.5], ["O", "4c", 0.1373, 0.1926, 0.2632], ["O", "4c", 0.1808, 0.8404, 0.2381], ["O", "4c", 0.2081, 0.0447, 0.7575]], "relaxed_in": "r²SCAN", "starting_structure": "a calculated one from the Open Quantum Materials Database"}, "values": {"host_band_gap_eV": 4.16, "stable_charges": [1, 0, -1], "transition_levels": [{"charges": "+1/0", "above_valence_band_eV": 2.68, "below_conduction_band_eV": 1.49, "kind": "electron localised at the defect"}, {"charges": "0/-1", "above_valence_band_eV": null, "below_conduction_band_eV": null}], "formation_energy_with_fermi_level_at_valence_band_top_eV": {"+1": -1.07, "0": 1.6, "-1": 4.87}, "formation_energy_with_fermi_level_in_mid_gap_eV": 1.01, "growth_for_these_energies": {"favours_the_defect": "most", "chemical_potentials_from_elements_at_0_K_eV": {"F": -3.62, "O": -2.8}, "in_equilibrium_with": ["the phases into which the crystal would decompose, in its place", "elemental Sn", "solid SnO₂ from the Materials Project", "solid Sn₄OF₆ from the Materials Project"]}, "unpaired_electrons": {"+1": 0, "0": 1, "-1": 0}, "capture_of_a_carrier": {"charge_before": 0, "captures": "hole", "zero_phonon_line_eV": 2.68, "relaxation_energy_eV": 1.52, "mean_phonon_energy_meV": 36, "huang_rhys_factor": null, "classical_barrier_to_nonradiative_capture_eV": 0.22, "emission_peak_if_radiative_eV": 1.16, "emission_width_at_300_K_eV": 0.71}}, "ground_state": {"method": "r²SCAN", "program": "our DFT code", "energy_above_hull_meV_per_atom": 97, "magnetic_order": "none"}, "notes_on_the_results": {"notes": ["Charges from +1 to −1 were calculated, in a supercell of 88 atoms whose images lie 10.6 Å apart. There, at one mean-value k-point, away from Γ, VASP relaxed 13 defect structures with PBEsol, and then, with r²SCAN, the best at each charge that the defect held. A relaxation stops, often at its first step in the second functional, once it is predicted to gain under 4 meV more in the first or 8 meV in the second, and that gain is counted. One that runs out of steps may have up to 50 meV left. The size correction (after Kumagai and Oba) uses a static permittivity of 11 to 68 by axis. Of three sites it is on the one that is lowest at a charge of +1, by 0.18 and 0.96 eV in PBEsol. Its other charges were started only there, and on another site its levels may differ. Of the four sites that O has, only three were calculated.", "Aligned by the mean electrostatic potential, HSE06's valence-band top lies 0.46 eV below r²SCAN's, and its conduction-band bottom 0.28 eV above r²SCAN's, whose gap is 3.42 eV with the supercell's settings. These values leave out spin–orbit coupling, which narrows the ground state's gap by 0.04 eV. Unless it is said below, a deep level stays put while those edges move, so its depth changes by that edge's shift.", "At the level (+1/0) the electron is localised on a pair of Sn that were 4.53 Å apart. Its energy is taken from the orbital that it fills, in the distorted cell with that orbital empty, since r²SCAN would spread it out, and moves with the conduction-band bottom from r²SCAN to HSE06. The level (0/−1) isn't settled, since if the localised electron comes out too deep, it comes out too near the conduction band. The crossing (+1/−1) doesn't depend on that, and lies 2.97 eV above the valence-band top.", "At a charge of +1, it has 1 Si at 1.66 Å and 1 Hf at 2.46 Å, where O had 1 Si at 1.63 Å, 1 Hf at 2.19 Å and 1 Sn at 2.24 Å (of which 1 Sn is now 2.59 Å away). At a charge of −1, it has 1 Hf at 2.08 Å and 1 Sn at 2.20 Å, where O had 1 Si at 1.63 Å, 1 Hf at 2.19 Å and 1 Sn at 2.24 Å (of which 1 Si is now 2.85 Å away), and one Si atom has moved 1.2 Å away from the defect's site. At a charge of 0 the defect has the localised electron. It is shared by two Sn, which close from 4.53 to 3.21 Å and hold 39% and 33% of its orbital.", "These energies put the crystal 97 meV per atom above its competing phases of other formulas, so it is taken as level with them, which narrows the chemical potentials' range or fixes them.", "At a charge of 0 the defect can capture a hole from the valence-band top, which frees 2.68 eV. The atoms then move, by 16.0 amu^½ Å in mass-weighted distance, and give 1.52 eV to phonons, so the emission peaks at 1.16 eV. Of that relaxation, 0.41 eV is the correction for the cell's size, mostly for the ions' polarisation beyond it. The motion and its forces are only those within the cell. By the forces that set off that motion, the phonons' mean energy is 36 meV, and so the Huang–Rhys factor is 42. That makes the band 0.55 eV wide at half its height in the cold, and 0.71 eV at 300 K. The two states' parabolas cross 0.22 eV up, which is the classical barrier to capture without light. Any error in HSE06's gap passes into these energies. Stiff modes rule the phonons' mean energy, and far softer ones the atoms' motion, so that Huang–Rhys factor can't be trusted. The hole is taken from its band's edge, though by this method it first traps itself in this crystal, by 1.29 eV, which would lower the zero-phonon line by as much. In our tests in GaN, this method's emission peaks were 0.15 to 0.9 eV too low.", "By this method an electron also traps itself in the perfect crystal, by 1.31 eV, so no more than the rest of its depth binds it to the defect.", "These numbers aren't settled, and are only for information. Counted from the valence-band top, the runs put the level (0/−1) at 3.26 eV.", "F₂ and O₂ are taken as no richer than at 1000 K and 1 bar, and all else is at 0 K. With the Fermi level less than 1.07 eV above the valence-band top its energy is below zero, so it would form until it had pushed the Fermi level back. No growth is in equilibrium with so unstable a crystal. Its own atoms' chemical potentials are on average 0.10 eV higher than those that are used, and one element's may be many times that, which would shift the formation energies, but not the levels.", "The charge 0 is stable by only 0.29 eV, which is within this method's error, so it may not be stable at all. Only the nearest neighbours are listed, so longer bonds may be left out. HSE06 often makes so wide a gap too narrow, by a few tenths of an eV or, in the widest, by over 2 eV, so levels may lie further from one edge or both than is given, and one just inside the true gap may be missed. The edges' error also passes into the formation energies of charged states, and of those with a shallow or localised carrier."], "on_the_method": {"known_error": "Twenty donors' levels were 0.15 eV from measured ones on average, but the seven deeper than 0.1 eV were 0.4 off and the worst 1.4; formation energies were 0.5 eV off for Schottky and Frenkel pairs, nearly all in halides, and a like calculation of neutral oxygen vacancies was 0.8 eV off."}}, "run_times": {"this_property": ["Our DFT code, r²SCAN single point (11 atoms, 75 k-points): 14 s on 4 vCPUs (Intel Xeon).", "Our DFT code, HSE06 single point (11 atoms, 36 k-points): 23 s on 16 vCPUs (AMD EPYC).", "Our DFT code, r²SCAN single point with band energies (11 atoms, 196 k-points, bands at 4 k-points): 20 s on 4 vCPUs (Intel Xeon).", "Our DFT code, r²SCAN DFPT Γ-point phonons, permittivity and Born charges with their ground state (11 atoms, 75 k-points, further k-points of its own for the field's response): 23 s on 16 vCPUs (AMD EPYC).", "pydefect, finite-size charge corrections, 15 runs: 2 to 4 s each on 4 vCPUs, summing to 43 s.", "Its runs, timed or not, include those on the perfect crystal, and any on an element, but not those behind its hull of competing phases."]}}